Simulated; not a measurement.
{"formula": "Hf2ZrNiPt2Al3", "space_group": "Amm2", "property": "relaxed structure and formation energy", "method": {"name": "r²SCAN", "program": "dft", "known_error": "On alloys and other crystals with few anions or none in our tests, it missed measured formation enthalpies by 0.05 eV per atom and volumes by 1.5% on average. Its competing phases and elements may have used any of our builds. Put on one zero, their energies agreed within 0.13 meV per atom in nine of ten, but about one magnetic run in fifty ended in another state."}, "notes": ["A learned potential took the relaxation's first steps, and DFT finished it. No distortion of lower symmetry was looked for, except any that an order of spins or orbitals brings, so the crystal may be unstable against one.", "The values with spin–orbit coupling rest on a further run, with no atom moved. All the others leave it out.", "The hull is built from a list of measured and predicted phases of these elements, in the same method. Most of those were relaxed by a learned potential and then loosely by DFT, which in a few left the potential's cell as it was.", "In our tests the cohesive energies of 22 transition metals missed by 0.4 eV per atom on average, and a compound carries its elements' errors in proportion.", "The states at the Fermi level are averaged over about 0.1 eV.", "A label such as Al1 counts that element's sites, in the structure's order.", "The formation energy is relative to hcp Hf, ω-Zr (lower in r²SCAN than its usual form), ferromagnetic fcc Ni, fcc Pt and fcc Al.", "Our list of phases has no other structure of this formula, so none was compared."], "structure": {"cell": {"a": 3.528, "b": 12.241, "c": 7.036}, "sites": [["Hf", "4d", 0, 0.1989, 0], ["Zr", "2a", 0, 0, 0.4024], ["Ni", "2a", 0, 0, 0.8035], ["Pt", "4e", 0.5, 0.1683, 0.3003], ["Al", "2b", 0.5, 0, 0.0454], ["Al", "4e", 0.5, 0.1217, 0.6797]], "relaxed_in": "r²SCAN", "before_relaxation": {"source": "a calculated one from the Open Quantum Materials Database", "space_group": "Amm2", "cell": {"a": 3.529, "b": 12.31, "c": 7.073}, "sites": [["Hf", "4d", 0, 0.1986, 0], ["Zr", "2a", 0, 0, 0.4041], ["Ni", "2a", 0, 0, 0.8044], ["Pt", "4e", 0.5, 0.1691, 0.3], ["Al", "2b", 0.5, 0, 0.048], ["Al", "4e", 0.5, 0.1224, 0.6788]]}}, "values": {"formation_energy_eV_per_atom": -0.975, "energy_above_hull_meV_per_atom": 3, "cohesive_energy_eV_per_atom": 6.0, "band_gap_eV": 0.0, "states_at_fermi_level_per_eV_per_atom": 0.21, "unenhanced_sommerfeld_coefficient_mJ_per_K2_per_mol_of_atoms": 0.5, "density_g_per_cm3": 10.69, "volume_Å3_per_atom": 16.88, "magnetic_order": "none", "formation_energy_with_spin_orbit_eV_per_atom": -0.978, "band_gap_with_spin_orbit_eV": 0.0, "states_at_fermi_level_with_spin_orbit_per_eV_per_atom": 0.22, "dimensions_of_bonding": 3, "is_polar": true, "nearest_neighbours_Å": {"Ni–Al": 2.45, "Pt–Al": 2.71, "Hf–Pt": 2.78, "Zr–Pt": 2.81}, "neighbours": {"Hf": "4 Pt at 2.78 Å, 1 Ni at 2.80 Å, 6 Al (2 at 3.01, 2 at 3.02 and 2 at 3.09 Å) and 2 Hf at 3.53 Å", "Zr": "4 Pt at 2.81 Å, 1 Ni at 2.82 Å, 6 Al (4 at 3.02 and 2 at 3.07 Å) and 2 Zr at 3.53 Å", "Ni": "6 Al (2 at 2.45 and 4 at 2.47 Å), 2 Hf at 2.80 Å and 1 Zr at 2.82 Å", "Pt": "3 Al (1 at 2.71 and 2 at 2.73 Å), 4 Hf at 2.78 Å and 2 Zr at 2.81 Å", "Al1": "2 Ni at 2.45 Å (92° apart), 2 Pt at 2.73 Å, 2 Al at 2.97 Å, 4 Hf at 3.02 Å and 2 Zr at 3.07 Å", "Al2": "2 Ni at 2.47 Å, 2 Pt at 2.71 and 2.73 Å, 2 Al at 2.97 and 2.98 Å, 4 Hf (2 at 3.01 and 2 at 3.09 Å) and 2 Zr at 3.02 Å"}, "shortest_distances_of_other_pairs_Å": {"Ni–Ni": 3.53, "Pt–Pt": 3.53, "Hf–Zr": 3.73}, "lowest_mixture_of_other_formulas": [{"formula": "Hf3Ni2PtAl3", "space_group": "P-6", "share_of_atoms": 0.5, "formation_energy_eV_per_atom": -0.822, "structure_is_from": "our own calculations"}, {"formula": "ZrPtAl", "space_group": "P-62c", "share_of_atoms": 0.333, "formation_energy_eV_per_atom": -1.139, "structure_is_from": "the Materials Project"}, {"formula": "HfPtAl", "space_group": "P-62c", "share_of_atoms": 0.167, "formation_energy_eV_per_atom": -1.118, "structure_is_from": "the Materials Project"}], "energy_above_that_mixture_meV_per_atom": 3}, "notes_on_the_results": {"notes": ["No lower state came from starting with parallel spins."]}, "run_times": {"relaxation_and_ground_state": ["The learned potential PET-OMat, first guess at the structure, which DFT may not use (9 atoms): 7 s on 4 vCPUs (AMD EPYC).", "r²SCAN single point, 5 runs (9 atoms): from 13 s (210 k-points, light settings) to 28 s (576 k-points) on 4 vCPUs (AMD EPYC), summing to 1.8 min.", "r²SCAN relaxation (9 atoms, 256 k-points, 5 steps): 14 s on 16 vCPUs (AMD EPYC).", "r²SCAN single point with band energies (9 atoms, 288 k-points, bands at 228 k-points): 16 s on 16 vCPUs (AMD EPYC).", "r²SCAN single point with density of states (9 atoms, 128 k-points, 1,024-point k-mesh for the density of states): 12 s on 16 vCPUs (AMD EPYC).", "r²SCAN+SOC single point with density of states (9 atoms, 128 k-points, 1,024-point k-mesh for the density of states): 38 s on 16 vCPUs (AMD EPYC).", "Together these used 29 vCPU-minutes."]}}